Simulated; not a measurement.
{"formula": "YOF", "space_group": "P4/nmm", "property": "effective masses", "method": {"name": "r²SCAN without spin–orbit coupling or phonons, as the bare bands' conductivity masses, averaged over each edge's carriers at 300 K", "program": "The DFT code and BoltzTraP2 26.3.1", "known_error": "In our tests against HSE06 with spin–orbit coupling, r²SCAN's mean masses were 8% off for the electrons of 12 semiconductors and 13% off for the holes of nine, which were mostly too light."}, "notes": ["A carrier's mass is the harmonic mean over directions.", "The distance to the next band is the least at one k-point, among the states within 0.1 eV of the edge.", "Coordinates of k are in the reciprocal axes of the conventional cell.", "The remaining notes are on the crystal's structure and ground state.", "A crystal with this formula and space group has been made, but this one began from another, predicted structure, and needn't have the same arrangement of atoms.", "The gap in r²SCAN is typically 20 to 30% too narrow, by our tests."], "structure": {"origin_choice": 2, "cell": {"a": 3.866, "c": 5.495}, "sites": [["Y", "2c", 0.25, 0.25, 0.1971], ["O", "2a", 0.75, 0.25, 0], ["F", "2c", 0.25, 0.25, 0.5988]], "relaxed_in": "r²SCAN", "starting_structure": "a guess, made by putting other elements into a known structure and scaling its cell"}, "values": {"electron_mass_mₑ": 0.57, "electron_masses_by_direction_mₑ": {"in the ab plane": 0.54, "along c": 0.66}, "electron_density_of_states_mass_mₑ": 0.57, "effective_density_of_conduction_states_at_300_K_per_cm3": 1.1e+19, "conduction_bottom_at": "Γ", "distance_to_the_next_conduction_band_eV": 0.86, "hole_mass_mₑ": 1.9, "hole_masses_by_direction_mₑ": {"in the ab plane": 1.3, "along c": 39}, "hole_density_of_states_mass_mₑ": 10, "effective_density_of_valence_states_at_300_K_per_cm3": 7.9e+20, "valence_top_at": "near k = (0.25, 0.25, 0.47)", "distance_to_the_next_valence_band_eV": 0.2}, "ground_state": {"method": "r²SCAN", "program": "dft", "energy_above_hull_meV_per_atom": 114, "magnetic_order": "none"}, "notes_on_the_results": {"notes": ["The remaining notes are on the crystal's structure and ground state.", "The crystal lies 114 meV per atom above another structure of this formula, a measured one (COD 2106385) in space group R-3m."]}, "run_times": {"this_property": ["r²SCAN single point with band energies, 6 runs (6 atoms, 108 k-points): from 4 s (bands at 1 k-point) to 10 s (bands at 320 k-points) on 4 vCPUs, summing to 43 s.", "BoltzTraP2, band interpolation and Boltzmann transport (6 atoms, 3 bands, 576 irreducible k-points): 9 s on 4 vCPUs (AMD EPYC).", "Together these used 3.5 vCPU-minutes."]}}